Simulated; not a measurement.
{"formula": "MgAu5Bi", "space_group": "P4/mmm", "property": "optical response and colour of a metal", "method": {"name": "r²SCAN", "program": "dft", "known_error": "In our tests on 21 metals, its reflectance near 633 nm missed the measured one by 4 percentage points in the median, but by 19 to 28 in copper, TiN and AuAl₂, and in an earlier test by 38 in VN."}, "notes": ["The spectrum is that of independent particles, without local fields or spin–orbit coupling. The free electrons' damping isn't calculated, but taken as 0.1 eV. The transitions between bands are smeared by 0.1 eV, and their lifetimes, which would smooth peaks and dips, are left out.", "A reflectance is a flat surface's at normal incidence, and the colour is that of its mirror reflection in daylight. They and ε are means over polarisations. The film is free-standing and has that mean ε, and the sunlight is AM1.5G. The sphere is far smaller than the wavelength, and a value for a range is a mean over photon energy.", "r²SCAN puts the filled d bands of Au too high, so any transitions from them begin too low, in a true metal by some tenths of an eV.", "The lowest plasmon is taken as the first energy at which ε₁ rises through zero with an ε₂ under 2, or under 5 if that zero is sharp."], "structure": {"cell": {"a": 4.042, "c": 8.7}, "sites": [["Mg", "1a", 0, 0, 0], ["Au", "1c", 0.5, 0.5, 0], ["Au", "4i", 0, 0.5, 0.2389], ["Bi", "1d", 0.5, 0.5, 0.5]], "relaxed_in": "r²SCAN", "starting_structure": "a calculated one from the Alexandria database"}, "values": {"unscreened_plasma_energy_of_free_electrons_eV": 6.34, "least_unscreened_plasma_energy_over_polarisations_eV": 6.04, "polarisation_of_plasmon_and_onset": "none, as they are those of the mean ε", "lowest_plasmon_eV": null, "interband_onset_eV": null, "reflectance_percent": {"450 nm": 66, "550 nm": 74, "633 nm": 78, "650 nm": 78}, "permittivity_at_633_nm": {"ε1": -19, "ε2": 14}, "interband_ε2": {"0.5 eV": 165, "0.75 eV": 95, "1 eV": 46, "1.25 eV": 23, "1.5 eV": 17, "2 eV": 13, "3 eV": 7.2, "5 eV": 4.1}, "plasmonic_quality_−ε1/ε2_at_633_nm": 1.4, "colour_CIELAB": {"L*": 89, "a*": 0, "b*": 7, "C*": 7}, "sunlight_absorbed_by_an_opaque_piece_percent": 21, "daylight_through_a_10_nm_film_percent": 29, "width_of_hyperbolic_range_eV": 0.0, "absorption_of_a_small_sphere_in_water_um2_per_um3": {"400 to 700 nm": 19, "700 to 1350 nm": 2.3}, "mean_interband_ε2_from_800_to_2500_nm": 60}, "ground_state": {"method": "r²SCAN", "program": "dft", "energy_above_hull_meV_per_atom": 60, "magnetic_order": "none"}, "notes_on_the_results": {"notes": ["The free electrons' plasma energy is 6.34 eV (6.5 across c and 6.0 along c). The mean ε₁ first rises through zero at 8.75 eV, but with an ε₂ of 2.2 that is too damped to count as a plasmon. With such a loss a zero counts only if its width is under a fifth of its energy, and this one's width is more than that energy. The mean ε has no plasmon up to 22 eV.", "The mean ε₂ of the transitions between bands is already over 1 at 0.3 eV, the lowest energy that is looked at, so no onset is given.", "At 633 nm, depending on the polarisation, it reflects 76% across c and 83% along c, a contrast of 7 points.", "The absorption of a small sphere of it in water has no strong, clear peak between 0.5 and 5 eV, but rises to 118 μm² per μm³ by 5 eV. The sphere's plasmon needs ε₁ near −3.5 and a small ε₂.", "From 6.95 eV to 7.03 eV, ε₁ is negative for one polarisation and positive for another. But to count as hyperbolic it has to be larger in size than ε₂ in both, and no such range is 0.05 eV wide. Within that stretch it comes nearest at 7.00 eV, where ε is 0.03 + 3.1i across c and −1.1 + 2.6i along c."]}, "run_times": {"this_property": ["r²SCAN single point with independent-particle optics (7 atoms, 432 k-points, 105 bands, k·p interpolation between the k-points): 63 s on 4 vCPUs (AMD EPYC)."]}}